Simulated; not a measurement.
{"formula": "ZnC6H2O4N2·2H2O", "space_group": "P-1", "property": "electronic permittivity and Born charges", "method": {"name": "HSE06 perturbation theory, with the ions held, on the structure from r²SCAN+rVV10", "program": "dft", "known_error": "In our tests of HSE06 on 19 crystals without moments, the electronic permittivity was typically 2% from the measured one, and at worst 35% too low, but no tested crystal was molecular or hydrogen-bonded."}, "notes": ["The indices and the reflectance, at normal incidence, hold well below the gap and above the vibrations, and the polarisability is by Clausius and Mossotti's relation. A single permittivity is a mean over directions, and the single index and the reflectance follow from the mean electronic permittivity. The principal indices are listed lowest first, and the birefringence is their spread.", "Tensors have x along a and y in the plane of a and b, and a Born tensor is that of the atom at its site's listed position, with a row for each direction of the field. An element's sites are numbered in the structure's order.", "The structure's stability wasn't tested in HSE06.", "The remaining notes are on the crystal's structure and ground state.", "The gap in r²SCAN+rVV10 is typically 20 to 30% too narrow, by our tests."], "structure": {"cell": {"a": 4.973, "b": 6.392, "c": 7.007, "alpha": 100.38, "beta": 102.99, "gamma": 112.57}, "sites": [["Zn", "1a", 0, 0, 0], ["C", "2i", 0.0938, 0.8758, 0.3796], ["C", "2i", 0.1058, 0.8575, 0.576], ["C", "2i", 0.2151, 0.7454, 0.247], ["O", "2i", 0.1916, 0.7724, 0.0697], ["O", "2i", 0.3351, 0.6288, 0.3233], ["O", "2i", 0.4365, 0.287, 0.1323], ["N", "2i", 0.0132, 0.9832, 0.695], ["H", "2i", 0.1978, 0.7459, 0.6371], ["H", "2i", 0.4274, 0.436, 0.1912], ["H", "2i", 0.4182, 0.6934, 0.9452]], "relaxed_in": "r²SCAN+rVV10", "starting_structure": "a measured one from the Crystallography Open Database"}, "values": {"electronic_permittivity": 2.84, "refractive_index": 1.69, "principal_refractive_indices": [1.463, 1.727, 1.847], "birefringence": 0.384, "reflectance_below_the_gap": 0.065, "electronic_polarisability_Å3_per_formula_unit": 17.4, "electronic_permittivity_tensor": [[2.95, -0.48, -0.35], [-0.48, 2.59, -0.13], [-0.35, -0.13, 2.99]], "born_charges_e": [{"site": "Zn", "mean": 2.37, "tensor": [[1.98, 0.09, 0.02], [0.05, 2.37, -0.3], [0.3, -0.64, 2.78]]}, {"site": "C1", "mean": -0.02, "tensor": [[-0.1, 0.55, -0.34], [0.13, -0.1, 0.38], [0.35, -0.28, 0.13]]}, {"site": "C2", "mean": -0.02, "tensor": [[-0.14, -0.06, 0.67], [0.18, 0.25, -0.42], [0.09, 0.06, -0.16]]}, {"site": "C3", "mean": 1.83, "tensor": [[1.7, -0.87, -0.31], [-0.85, 1.41, -0.78], [-0.45, -0.51, 2.38]]}, {"site": "O1", "mean": -1.52, "tensor": [[-1.32, 0.34, 0.28], [0.2, -1.1, 0.65], [0.44, 0.46, -2.16]]}, {"site": "O2", "mean": -1.4, "tensor": [[-1.6, 0.77, 0.09], [0.93, -1.5, 0.09], [-0.02, 0.18, -1.11]]}, {"site": "O3", "mean": -1.35, "tensor": [[-1.58, 0.17, 0.24], [0.17, -1.2, -0.19], [0.19, -0.17, -1.28]]}, {"site": "N", "mean": -0.35, "tensor": [[-0.12, -0.29, 0.08], [-0.15, -0.24, 0.1], [-0.12, 0.3, -0.7]]}, {"site": "H1", "mean": 0.23, "tensor": [[0.25, -0.07, 0.08], [-0.06, 0.21, -0.05], [0.09, -0.08, 0.24]]}, {"site": "H2", "mean": 0.75, "tensor": [[0.85, -0.58, -0.36], [-0.58, 0.85, 0.4], [-0.23, 0.33, 0.56]]}, {"site": "H3", "mean": 0.67, "tensor": [[1.06, -0.01, -0.44], [0, 0.24, -0.03], [-0.48, 0.03, 0.72]]}]}, "ground_state": {"method": "r²SCAN+rVV10", "program": "dft", "energy_above_hull_meV_per_atom": 150, "magnetic_order": "none"}, "notes_on_the_results": {"notes": ["The remaining notes are on the crystal's structure and ground state.", "Its volume ends 6% smaller than in the measured structure from which it began. The calculation leaves out thermal and zero-point expansion."]}, "run_times": {"this_property": ["HSE06 single point (21 atoms, 24 k-points): 11 s on 16 vCPUs (AMD EPYC).", "HSE06 DFPT permittivity and Born charges with their ground state (21 atoms, 24 k-points, further k-points of its own for the field's response): 40 s on 16 vCPUs (AMD EPYC).", "Together these used 14 vCPU-minutes."]}}